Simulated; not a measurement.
{"compound": "In(CH2SiMe3)3", "formula": "C12H33InSi3", "g_per_mol": 376.5, "ligands_with_charges_guessed_from_their_bond_lengths": {"CH2SiMe3": "C[Si](C)(C)[CH2-], bound by 1 C"}, "crystal": "The start is a measured structure (at 213 K, Peckermann et al., 2008, doi:10.1021/om800562z; COD 4072063). As it's used here, it's in P-1 and is made of molecules, with 2 C12H33InSi3 in a primitive cell.", "method": "Plane-wave PAW DFT in VASP 6.6.1, at 520 eV, without spin–orbit coupling. rev-vdW-DF2 relaxed the crystal, with its cell and in its starting symmetry unless a mode at Γ proved clearly unstable, and the free molecule. r²SCAN-D4, r²SCAN+rVV10 and, in all but the dearest crystals, PBE0-D4 are single points on those structures. The compound is taken to stay this crystal and to evaporate whole: melting, other crystal forms, the loss of a ligand and decomposition weren't calculated, so a value doesn't show that it can be sublimed. Each molecule is in a cube that keeps it over 9 Å from its images, with a dipole correction. The crystal's k-mesh is 2×2×2 for its energies, in a primitive cell of 10.1×10.2×10.1 Å. PBE0's exact exchange is cut off at 7 Å in both phases. No larger or smaller molecule was tried in the vapour. Every method shares rev-vdW-DF2's harmonic vibrations. The crystal has no thermal expansion or disorder, which overstates the entropy of sublimation and the pressure. The gas is ideal, with one conformer and any mirror image. Above its melting point the real pressure is the liquid's, which is lower. The vibrations come from finite differences, of 0.015 Å in the gas and 0.015 Å in the crystal, in a cell of 196 atoms at one k-point, with Phonopy and no dipole–dipole correction. Imaginary modes count as real, and none as under 8 cm⁻¹. By our own approximation, each group that can turn has a weak further spring, so that its entropy tends to a free rotor's and doesn't grow without limit.", "known_errors": ["In a check against measurements, rev-vdW-DF2 met our marks for enthalpies and temperatures, but missed our mark for changes between like compounds. They're mostly halides, carbonyls, cyclopentadienyls and β-diketonates, with no amide or alkoxide. Some vibrations, single points and gases' shapes were redone after its first scores.", "On 69 measured crystals the enthalpy's mean error was 13% in rev-vdW-DF2, 13% in r²SCAN-D4, 19% in r²SCAN+rVV10 and 11% in PBE0-D4, with biases of +8%, +3%, +17% and +3%. Part of that is the measurements', as two of one compound differ by 13% on average, in the 39 that have several. In rev-vdW-DF2 the change between 92 like pairs was off by 14 kJ/mol (81% of its mean size), with the right sign in 40 of the 53 changes of 10 kJ/mol or more.", "On 29, the kelvins at which a measured pressure is reached were off by 8%, 12%, 8% and 12%, in that order of methods, and the pressures by a mean 1.0, 1.6, 1.0 and 1.7 powers of ten. For the 16 metal-organics, hypothetical packings included, log10 of the calculated pressure over the measured one averaged +1.2, +1.9, +0.1 and +2.4, and 9 M(acac)3's entropies of sublimation were 12 to 20% too high, which r²SCAN+rVV10's high enthalpies offset.", "Hypothetical packings were off by 24% in 25 enthalpies and 15% in 6 temperatures, in rev-vdW-DF2. The worst temperature, ZrBr4's, was off by -44%.", "A second DFT program, our DFT code, repeated 44 early crystals' static energies on the same structures. It differed by a mean 1.5% in r²SCAN+rVV10, but was always lower in rev-vdW-DF2: by 4 to 7% for compounds with carbon, and by up to 18% for halides.", "In small crystals, 680 eV (six tested) or finer grids (five) moved the static energies by 0.6% at most. Another 3 Å on the least vacuum and the mesh's least repeat (eleven) moved them by up to 0.3%, or 2% in SbI3. A larger cell for the vibrations moved six crystals' entropies by up to 1.6%, and their lowest optical modes by up to 7%, but in 39 whose first cell had forces of over 0.04 eV/Å it moved the entropy by up to 6%, and in 17 of those a low mode by 10 to 58%. ", "For a random 30 early molecules of over 35 atoms, a longer search of the gas's shapes, from another seed, gained at most 0.6 kJ/mol (0.3% of the static energy). "], "spin": {"net_unpaired_electrons": "0", "about": "No other spin of the crystal's own molecule was calculated."}, "sublimation": [{"change": "In(CH2SiMe3)3, crystal → In(CH2SiMe3)3, gas", "static_energy_kJ_per_mol": {"rev-vdW-DF2": 122.7, "r²SCAN-D4": 110.4, "r²SCAN+rVV10": 124.6, "PBE0-D4": 109.4, "range": "15.2 kJ/mol, 13% of their mean size"}, "enthalpy_at_298_K_kJ_per_mol": {"rev-vdW-DF2": 117.4, "r²SCAN-D4": 105.1, "r²SCAN+rVV10": 119.3, "PBE0-D4": 104.1, "range": "15.2 kJ/mol, 14% of their mean size"}, "entropy_at_298_K_and_1_bar_J_per_mol_K": 259, "zero_point_change_kJ_per_mol": -5.7}], "vapour_pressure_over_the_crystal": {"°C": [25, 50, 100, 150], "log10_Pa": {"r²SCAN-D4": [0.1, 1.6, 3.8, 5.5], "r²SCAN+rVV10": [-2.4, -0.8, 1.8, 3.8], "PBE0-D4": [0.3, 1.7, 5.7]}, "K_at_which_it_is_133_Pa_(1_Torr)": {"rev-vdW-DF2": 374, "r²SCAN-D4": 334, "r²SCAN+rVV10": 380, "PBE0-D4": 331, "range": "49 K, 14% of their mean size"}}, "parts_of_the_first_static_energy_kJ_per_mol": {"parting_the_rigid_molecules_in_rev-vdW-DF2": 152.3, "their_relaxing_in_the_gas_in_rev-vdW-DF2": -29.5, "the_D4_term_of_r²SCAN-D4": 77.9, "the_D4_term_of_PBE0-D4": 133.0}, "in_rev-vdW-DF2": {"mean_bonds_Å": {"measured": {"In–C": 2.178}, "relaxed_crystal": {"In–C": 2.208}, "gas": {"In–C": 2.189}}, "crystal": {"density_g_per_cm3": 1.351, "short_contacts_between_molecules_Å": {"H···H": 2.13, "C···H": 2.87, "Si···H": 3.5, "In···In": 3.4}, "lowest_optical_modes_at_Γ_cm-1": "38 46 48 49 52 54 56 60 61 65 66 69", "space_group": "P-1", "hall_symbol": "-P 1", "cell_Å_and_degrees": [10.059, 10.146, 10.161, 69.653, 73.214, 78.513], "fractional_sites": "In 0.3312 0.4716 0.5852; Si 0.2586 0.4872 0.2556; Si 0.2465 0.8117 0.5718; Si 0.2572 0.1733 0.8926; C 0.1075 0.4678 0.1905; C 0.4195 0.3776 0.1830; C 0.2884 0.6799 0.1795; C 0.1950 0.7605 0.7753; C 0.0916 0.8103 0.5032; C 0.2938 0.9986 0.5009; C 0.4084 0.0527 0.8231; C 0.0954 0.1568 0.8435; C 0.2223 0.1113 0.0964; C 0.2154 0.4233 0.4579; C 0.4002 0.6870 0.5103; C 0.2993 0.3609 0.8186; H 0.0890 0.3561 0.2244; H 0.1273 0.5089 0.0716; H 0.0108 0.5273 0.2353; H 0.5153 0.4077 0.1919; H 0.4300 0.3918 0.0680; H 0.4146 0.2639 0.2426; H 0.1949 0.7464 0.2183; H 0.3103 0.7144 0.0604; H 0.3771 0.7015 0.2092; H 0.2851 0.7529 0.8196; H 0.1504 0.6588 0.8257; H 0.1154 0.8420 0.8090; H 0.9982 0.8665 0.5574; H 0.0664 0.7032 0.5228; H 0.1092 0.8654 0.3860; H 0.3847 0.0066 0.5364; H 0.3182 0.0377 0.3818; H 0.2053 0.0691 0.5419; H 0.4292 0.0762 0.7051; H 0.5048 0.0630 0.8482; H 0.3874 0.9411 0.8739; H 0.0028 0.2147 0.8966; H 0.0760 0.0449 0.8801; H 0.1035 0.1984 0.7261; H 0.3098 0.1271 0.1322; H 0.2083 0.9977 0.1402; H 0.1271 0.1698 0.1446; H 0.2169 0.3071 0.4952; H 0.1071 0.4655 0.5004; H 0.4840 0.6951 0.5568; H 0.4319 0.7294 0.3914; H 0.3908 0.3713 0.8520; H 0.2107 0.4275 0.8663"}, "gas": {"In(CH2SiMe3)3": {"search": "The learned potential OrbMol-v2 relaxed 40 shaken starts, with any groups turned, and no other isomer tried. DFT relaxed the shape that it has in the crystal's start, and the potential's lowest. The second ended lower, by 3.2 kJ/mol.", "ligand_atoms_at_bonding_distance": "In has 3 C", "dipole_D": 0.61, "symmetry_within_0.3_Å": {"symmetry_number": 3, "is_chiral": true}, "lowest_modes_cm-1": "30 30 36 39 39 50 65 65 71 92 92 113", "structure_Å": "In -0.592 -0.561 -0.578; Si 1.818 1.189 -2.304; Si -2.261 1.843 1.234; Si 1.172 -2.340 1.784; C 3.072 1.132 -3.712; C 2.758 1.429 -0.685; C 0.672 2.663 -2.569; C -0.619 2.735 1.502; C -2.557 0.665 2.676; C -3.637 3.133 1.208; C 1.479 -0.730 2.720; C 2.609 -2.641 0.600; C 1.109 -3.749 3.036; C 0.808 -0.386 -2.253; C -2.231 0.874 -0.368; C -0.426 -2.244 0.813; H 2.571 1.003 -4.685; H 3.773 0.291 -3.585; H 3.666 2.060 -3.760; H 2.073 1.581 0.166; H 3.409 2.317 -0.737; H 3.398 0.563 -0.451; H 0.097 2.558 -3.503; H 1.245 3.602 -2.635; H -0.050 2.771 -1.744; H -0.367 3.392 0.654; H 0.215 2.025 1.636; H -0.656 3.363 2.407; H -2.611 1.214 3.630; H -1.751 -0.080 2.765; H -3.506 0.116 2.553; H -3.490 3.853 0.387; H -4.622 2.661 1.064; H -3.671 3.703 2.151; H 1.636 0.119 2.033; H 0.636 -0.474 3.382; H 2.382 -0.807 3.348; H 2.464 -3.571 0.026; H 3.560 -2.734 1.149; H 2.721 -1.817 -0.123; H 0.289 -3.601 3.758; H 2.049 -3.823 3.606; H 0.941 -4.717 2.537; H 1.454 -1.279 -2.239; H 0.187 -0.439 -3.166; H -2.199 1.544 -1.243; H -3.159 0.278 -0.439; H -1.302 -2.208 1.482; H -0.519 -3.154 0.192"}}}, "run_times": ["r²SCAN single point on a molecule, to choose its spin, in VASP (49 atoms): 50 s on 16 vCPUs (AMD EPYC).", "rev-vdW-DF2 relaxation of a crystal and its cell in VASP (98 atoms): 702 s on 16 vCPUs (AMD EPYC).", "rev-vdW-DF2 force constants of a crystal by finite differences in VASP, 5 runs (196 atoms): 4,462 to 5,337 s each on 16 vCPUs (AMD EPYC).", "phonons and free energies from the force constants, in Phonopy (98 atoms): 3 s on 4 vCPUs (Intel Xeon).", "single points on a crystal, up to r²SCAN+rVV10, in VASP (98 atoms): 433 s on 16 vCPUs (AMD EPYC).", "single points on a crystal, up to PBE0, in VASP (98 atoms): 3,511 s on 16 vCPUs (AMD EPYC).", "rev-vdW-DF2 single point on a molecule in its crystal's shape, in VASP (49 atoms): 129 s on 16 vCPUs (Intel Xeon).", "a search of a molecule's shapes, with the learned potential OrbMol-v2 (49 atoms): 231 s on 8 vCPUs (AMD EPYC).", "rev-vdW-DF2 relaxation of a molecule in VASP, 2 runs (49 atoms): 308 to 1,832 s each on 16 vCPUs (AMD EPYC).", "rev-vdW-DF2 force constants of a molecule by finite differences in VASP, 3 runs (49 atoms): 2,185 to 2,527 s each on 16 vCPUs (AMD EPYC, Intel Xeon).", "single points on a molecule, up to r²SCAN+rVV10, in VASP (49 atoms): 591 s on 16 vCPUs (AMD EPYC).", "single points on a molecule, up to PBE0, in VASP (49 atoms): 291 s on 16 vCPUs (AMD EPYC)."]}